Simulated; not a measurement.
{"formula": "Sr5Se4S", "space_group": "I4/mmm", "property": "phonon spectrum", "method": {"name": "harmonic phonons by finite displacements in r²SCAN+rVV10", "program": "The DFT code for the forces and phonopy 4.13 for the interpolation, with our own scripts for the force constants and sums", "known_error": "In our tests of r²SCAN on insulators without moments, the highest optical frequency at Γ, without any longitudinal shift, was typically 1.3% from the measured one (91 crystals) and the entropy at 298 K 1.2% (62), with nine in ten within about 6 and 4%, but one soft polar mode was 30% too low."}, "notes": ["The force constants are from frozen waves at 4 distinct wavevectors, on a superlattice that is at least 8 Å across.", "The LO–TO splitting is from Born charges and ε∞ found by perturbation theory with r²SCAN.", "The optical frequencies at Γ are without the shift of the longitudinal modes.", "On a superlattice under 10 Å across the displacements may be off by 5% or more, since it has few of the long waves on which they rest.", "The sums over the modes are given whether or not the crystal survives to each temperature, and leave out anharmonicity and thermal expansion.", "An instability between the calculated wavevectors could be missed, as could a weak one to a uniform strain.", "The Debye temperature is that of a Debye spectrum with the same mean frequency, and can lie far from the usual one, which rests on the sound waves.", "The dispersion's lines are in the reciprocal axes of the conventional cell, and run from Γ up to the wave that doubles the primitive cell. A point with * is interpolated, which is least sure for the lowest branches, and can make a real mode imaginary. At ζ = 0 the longitudinal modes have their shift for that direction. On a superlattice under 10 Å across, a low mode with * can be off by half or more, as one was in our test of HfVGe.", "Wavevectors q are in the reciprocal axes of the conventional cell.", "The remaining notes are on the crystal's structure and ground state.", "The gap in r²SCAN+rVV10 is typically 20 to 30% too narrow, by our tests."], "values": {"has_imaginary_modes": false, "highest_frequency_cm-1": 260, "optical_frequencies_at_gamma_cm-1": [44, 44, 45, 45, 66, 66, 73, 73, 97, 100, 121, 126, 146, 146, 148, 148, 150, 150, 151, 151, 152, 152, 160, 160, 166, 179, 237], "highest_longitudinal_frequency_at_gamma_cm-1": 260, "frequencies_at_zone_boundary_cm-1": {"q = (0, 0, 1)": [24, 24, 24, 24, 53, 54, 58, 58, 61, 61, 74, 74, 112, 127, 134, 148, 148, 149, 149, 151, 151, 152, 152, 153, 154, 160, 160, 177, 197, 259], "q = (1/2, 1/2, 0)": [71, 71, 75, 79, 85, 88, 90, 91, 98, 102, 106, 112, 112, 113, 117, 135, 138, 145, 154, 154, 156, 156, 158, 158, 159, 160, 160, 182, 182, 202], "q = (1/2, 0, 1/2)": [80, 83, 85, 91, 97, 105, 107, 107, 108, 109, 122, 122, 123, 123, 124, 128, 134, 136, 142, 145, 146, 150, 160, 161, 166, 168, 171, 178, 208, 218]}, "dispersion_cm-1": {"(ζ, 0, 0)": {"ζ = 0": [0, 0, 0, 44, 44, 45, 45, 66, 66, 73, 73, 97, 100, 121, 126, 146, 146, 148, 150, 150, 150, 151, 152, 152, 158, 160, 166, 179, 224, 237], "ζ = 1/2*": [79, 84, 85, 91, 97, 105, 107, 107, 108, 109, 123, 123, 123, 123, 124, 128, 134, 137, 140, 144, 147, 151, 159, 161, 166, 168, 171, 178, 208, 218], "ζ = 1": [24, 24, 24, 24, 53, 54, 58, 58, 61, 61, 74, 74, 112, 127, 134, 148, 148, 149, 149, 151, 151, 152, 152, 153, 154, 160, 160, 177, 197, 259]}, "(ζ, ζ, 0)": {"ζ = 0": [0, 0, 0, 44, 44, 45, 45, 66, 66, 73, 73, 97, 100, 121, 126, 146, 146, 148, 150, 150, 150, 151, 152, 152, 158, 160, 166, 179, 224, 237], "ζ = 1/4*": [56, 59, 76, 79, 85, 93, 95, 98, 99, 102, 114, 120, 123, 126, 126, 127, 129, 134, 143, 148, 152, 155, 157, 158, 159, 169, 172, 176, 205, 212], "ζ = 1/2": [71, 71, 75, 79, 85, 88, 90, 91, 98, 102, 106, 112, 112, 113, 117, 135, 138, 145, 154, 154, 156, 156, 158, 158, 159, 160, 160, 182, 182, 202]}, "(0, 0, ζ)": {"ζ = 0": [0, 0, 0, 44, 44, 45, 45, 66, 66, 73, 73, 97, 100, 121, 128, 146, 148, 148, 150, 150, 151, 151, 152, 152, 160, 160, 166, 179, 194, 260], "ζ = 1/2*": [12, 12, 27, 35, 35, 53, 53, 64, 64, 73, 73, 77, 114, 118, 135, 146, 148, 148, 149, 149, 151, 151, 152, 152, 160, 160, 163, 178, 196, 259], "ζ = 1": [24, 24, 24, 24, 53, 54, 58, 58, 61, 61, 74, 74, 112, 127, 134, 148, 148, 149, 149, 151, 151, 152, 152, 153, 154, 160, 160, 177, 197, 259]}}, "density_of_states": {"bin_width_cm-1": 20, "percent_of_modes": [0, 1, 3, 9, 17, 12, 18, 24, 10, 2, 5, 1, 0]}, "mean_frequency_cm-1": 128, "mean_frequency_by_element_cm-1": {"Sr": 118, "Se": 126, "S": 184}, "debye_temperature_of_the_mean_frequency_K": 245, "widest_gap_cm-1": 0, "zero_point_energy_meV_per_atom": 23.8, "vibrational_free_energy_meV_per_atom": {"50 K": 23, "100 K": 18, "200 K": -5, "298 K": -40, "600 K": -192, "1000 K": -452}, "vibrational_entropy_J_per_K_mol_atoms": {"50 K": 4.5, "100 K": 14.6, "200 K": 29.4, "298 K": 38.8, "600 K": 56.0, "1000 K": 68.6}, "isochoric_heat_capacity_J_per_K_mol_atoms": {"50 K": 9.8, "100 K": 18.8, "200 K": 23.1, "298 K": 24.1, "600 K": 24.7, "1000 K": 24.9}, "isochoric_specific_heat_at_298_K_J_per_g_K": 0.307, "mean_on_site_force_constant_N_per_m": {"Sr": 79, "Se": 79, "S": 66}, "rms_displacement_along_one_axis_at_298_K_Å": {"Sr": 0.095, "Se": 0.093, "S": 0.098}, "rms_displacement_along_one_axis_at_0_K_Å": {"Sr": 0.043, "Se": 0.043, "S": 0.056}, "rms_displacement_by_axis_at_298_K_Å": {"Sr": {"c": 0.095, "perpendicular to c": 0.095}, "Se": {"c": 0.094, "perpendicular to c": 0.093}, "S": {"c": 0.093, "perpendicular to c": 0.101}}}, "structure": {"cell": {"a": 4.384, "c": 30.978}, "sites": [["Sr", "2a", 0, 0, 0], ["Sr", "4e", 0, 0, 0.1998], ["Sr", "4e", 0, 0, 0.4022], ["Se", "4e", 0, 0, 0.0992], ["Se", "4e", 0, 0, 0.3008], ["S", "2b", 0, 0, 0.5]], "relaxed_in": "r²SCAN+rVV10", "starting_structure": "a calculated one from the Alexandria database"}, "ground_state": {"method": "r²SCAN+rVV10", "program": "dft", "energy_above_hull_meV_per_atom": 7, "magnetic_order": "none"}, "notes_on_the_results": {"notes": ["The zone's boundary is listed only where a wave doubles the cell. The softest mode there has 53% of its kinetic energy on Sr and 47% on Se, and moves the atoms mostly perpendicular to c.", "The spectrum has no gap wider than 6 cm⁻¹."]}, "run_times": {"this_property": ["r²SCAN+rVV10 single point (10 atoms, 72 k-points): 12 s on 4 vCPUs (AMD EPYC).", "r²SCAN+rVV10 single point, 34 runs: from 6 s (10 atoms, 72 k-points) to 34 s (20 atoms, 36 k-points) on 16 vCPUs, summing to 8.4 min.", "r²SCAN DFPT permittivity and Born charges with their ground state (10 atoms, 49 k-points, further k-points of its own for the field's response): 18 s on 16 vCPUs (AMD EPYC).", "phonopy, phonon spectrum and thermal properties from given force constants (10 atoms): 3 s on 4 vCPUs (AMD EPYC).", "phonopy, phonon density of states from given force constants (10 atoms): 2 s on 4 vCPUs (AMD EPYC).", "phonopy, phonon dispersion from given force constants (10 atoms): 2 s on 4 vCPUs (AMD EPYC).", "Together these used 2.4 vCPU-hours."]}}